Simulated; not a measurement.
{"formula": "Rb3BAs2", "space_group": "C2/c", "property": "spin–orbit splittings at the band edges", "method": {"name": "r²SCAN with spin–orbit coupling", "program": "dft", "known_error": "In our tests on 11 semiconductors with no atom heavier than tellurium, r²SCAN's split-off energies were typically 5% under the measured ones (in Carrier and Wei, arXiv:cond-mat/0403409), while its gaps are usually too narrow, and its spin splittings have had only one test against measurement (Sakano et al., arXiv:1205.3005)."}, "notes": ["The bands, and so the gap, were made self-consistent with spin–orbit coupling, with no atom moved.", "The crystal has an inversion, which with time reversal keeps every level twofold, so no band's spins are split.", "Coordinates of k are in the reciprocal axes of the conventional cell.", "The remaining notes are on the crystal's structure and ground state.", "The gap in r²SCAN+rVV10 is typically 20 to 30% too narrow, by our tests."], "structure": {"cell": {"a": 9.693, "b": 9.356, "c": 9.621, "beta": 111.25}, "sites": [["Rb", "4e", 0, 0.1502, 0.25], ["Rb", "8f", 0.2058, 0.447, 0.9833], ["B", "4e", 0, 0.7833, 0.25], ["As", "8f", 0.126, 0.2201, 0.6421]], "relaxed_in": "r²SCAN+rVV10", "starting_structure": "a calculated one from the Materials Project"}, "values": {"r²SCAN_gap_without_the_coupling_eV": 1.9, "r²SCAN_gap_with_the_coupling_eV": 1.84, "valence_top_at": "zone-boundary point k = (0, 1, 0)", "conduction_bottom_at": "Γ", "valence_spin_splitting_meV": 0, "valence_spin_splitting_coefficient_α_eV_Å": 0, "conduction_spin_splitting_meV": 0, "conduction_spin_splitting_coefficient_α_eV_Å": 0}, "ground_state": {"method": "r²SCAN+rVV10", "program": "dft", "energy_above_hull_meV_per_atom": 0, "magnetic_order": "none"}, "notes_on_the_results": {"notes": ["Without the coupling, neither edge is a threefold level that lies clear of the other bands, so no split-off energy is given."]}, "run_times": {"this_property": ["r²SCAN single point, 2 runs (12 atoms): 12 s (30 k-points) and 21 s (96 k-points) on 4 vCPUs (AMD EPYC).", "r²SCAN single point with band energies (12 atoms, 30 k-points, bands at 72 k-points): 11 s on 16 vCPUs (AMD EPYC).", "r²SCAN single point with band energies, 2 runs (12 atoms, 30 k-points): 12 s (bands at 15 k-points) and 16 s (bands at 20 k-points) on 4 vCPUs (AMD EPYC).", "r²SCAN+SOC single point with band energies (12 atoms, 30 k-points, with a search for the band edges over many further k-points): 22 s on 16 vCPUs (AMD EPYC).", "Together these used 13 vCPU-minutes."]}}